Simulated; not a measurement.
{"formula": "LaV3O9", "space_group": "P2_1/m", "property": "point defect", "of": {"defect": "interstitial H"}, "method": {"name": "DD-RSH-CAM supercell at one k-point, with the atoms held where r²SCAN left them after a search in PBEsol, and corrected for its size", "program": "VASP 6.6.1, with our DFT code for the band gap and the permittivities, and pydefect 0.10.1 for the correction", "known_error": "This sort of defect wasn't checked systematically, but donors' levels deeper than 0.1 eV were 0.4 eV from measured ones on average, and anion vacancies' 0.2 eV."}, "notes": ["Charges from +1 to −1 were calculated, in a supercell of 78 atoms whose images lie 9.5 Å apart. There, at one mean-value k-point, away from Γ, VASP relaxed eleven defect structures with PBEsol, and then, with r²SCAN, the best at each charge that the defect held. A relaxation stops, often at its first step in the second functional, once it is predicted to gain under 4 meV more in the first or 8 meV in the second, and that gain is counted. One that runs out of steps may have up to 50 meV left. The size correction (after Kumagai and Oba) uses a static permittivity of 10 to 20 by axis.", "VASP then ran DD-RSH-CAM on four of the defect's structures and on the perfect cell, with the atoms held. Those are the states that were stable in r²SCAN or might become so, and the hybrid hasn't tested any other charge. The valence-band top is the perfect cell's highest level, moved by r²SCAN's step from its k-point to the true top, and the gap of 5.7 eV is DD-RSH-CAM's by our DFT code. DD-RSH-CAM's share of exact exchange falls from 100% at short range to 23% at long range, which is the inverse of the crystal's electronic permittivity, and is half way between at 0.3 Å. Where a band edge is made of d levels whose shell isn't full, DD-RSH-CAM's gap can be far too wide: by 1 to 3 eV in the monoxides from MnO to NiO (Liu et al., 2020, J. Phys.: Condens. Matter 32, 015502). In our tests it is 0.7 eV too wide in TiO₂, whose shell is empty, and in LiCoO₂, whose cobalt has no moment, it is 6.5 eV where HSE06 gives 4.2.", "Only its likeliest places were calculated, so a lower one may have been missed. Only the nearest neighbours are listed, so longer bonds may be left out.", "The remaining notes are on the crystal's structure and ground state.", "In our tests on thirteen oxides of pentavalent V, the gap in r²SCAN was from 13% narrower than the measured one to 30% wider, and more often wider."], "caution": "Some of these results are doubtful; see the notes after them.", "values": {"host_band_gap_eV": 5.67, "stable_charges": [1, 0], "transition_levels": [{"charges": "+1/0", "above_valence_band_eV": 2.15, "below_conduction_band_eV": 3.51}]}, "structure": {"cell": {"a": 4.974, "b": 9.489, "c": 7.44, "beta": 100.25}, "sites": [["La", "2e", 0.0784, 0.25, 0.0009], ["V", "2e", 0.7358, 0.25, 0.3487], ["V", "4f", 0.4441, 0.5725, 0.3011], ["O", "2e", 0.0654, 0.25, 0.3532], ["O", "2e", 0.6141, 0.25, 0.125], ["O", "2e", 0.7165, 0.25, 0.723], ["O", "4f", 0.2227, 0.0089, 0.1442], ["O", "4f", 0.2817, 0.1096, 0.7815], ["O", "4f", 0.3883, 0.5926, 0.5598]], "relaxed_in": "r²SCAN", "starting_structure": "a calculated one from the Materials Project"}, "ground_state": {"method": "r²SCAN", "program": "our DFT code", "energy_above_hull_meV_per_atom": 14, "magnetic_order": "none"}, "notes_on_the_results": {"notes": ["As the Fermi level rises through the gap, the defect's charge goes from +1 to 0. (+1/0) lies 2.15 eV above the valence-band top and 3.51 eV below the conduction-band bottom. No negative state was found to be stable in the gap.", "Counting from the valence-band top, the study from r²SCAN's energies, in HSE06's gap of 4.2 eV, has (+1/0) at 2.45 eV. That puts (+1/0) 1.76 eV below HSE06's conduction-band bottom.", "At a charge of +1, it has 1 O at 0.96 Å. At a charge of 0, with one unpaired electron and 83% of the atoms' spin on one V, it has 1 O at 0.97 Å.", "At a charge of 0, DD-RSH-CAM leaves a force of 1.7 eV/Å, net of any in the perfect cell, on an atom, so that state might gain up to some tenths of an eV by relaxing.", "In r²SCAN the lowest state at a charge of −1 came from the proton's own structure, and lies 0.20 eV below the best from the other starting structures. From +1 to that state the H stays bonded to O, and the highest filled orbital then has its largest share, 37%, on one V."]}, "run_times": {"this_property": ["Our DFT code, r²SCAN DFPT permittivity and Born charges with their ground state (26 atoms, 48 k-points, further k-points of its own for the field's response): 35 s on 16 vCPUs (Intel Xeon).", "Our DFT code, RPA@r²SCAN dielectric matrix at one q-point with its ground state (26 atoms, 2 k-points, 1,442 empty bands, 150 eV screening cutoff): 75 s on 16 vCPUs (AMD EPYC).", "Our DFT code, DD-RSH-CAM single point (26 atoms, 24 k-points): 2.0 min on 16 vCPUs (AMD EPYC).", "Our DFT code, DD-RSH-CAM's screened stand-in single point with band energies (26 atoms, 24 k-points, bands at 3 k-points): 3.2 min on 16 vCPUs (AMD EPYC).", "Our DFT code, r²SCAN single point (26 atoms, 24 k-points): 10 s on 4 vCPUs (AMD EPYC).", "Our DFT code, HSE06 single point with band energies (26 atoms, 24 k-points, bands at 3 k-points): 2.2 min on 16 vCPUs (AMD EPYC).", "Our DFT code, r²SCAN single point with band energies (26 atoms, 63 k-points, bands at 4 k-points): 9 s on 16 vCPUs (AMD EPYC).", "Our DFT code, r²SCAN DFPT Γ-point phonons, permittivity and Born charges with their ground state (26 atoms, 48 k-points, further k-points of its own for the field's response): 98 s on 16 vCPUs (AMD EPYC).", "pydefect, finite-size charge corrections, 15 runs: 1 to 4 s each on 4 vCPUs (AMD EPYC), summing to 34 s.", "Its runs, timed or not, include those on the perfect crystal, and the semilocal search for the defect's structures."]}}